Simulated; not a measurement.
{"material": "amorphous Zn₇₅Hf₂₅ oxide", "family": "amorphous oxide semiconductors", "design": {"base": "Zn", "second": "Hf", "second_percent": 25, "third": null, "third_percent": 0, "fourth": null, "fourth_percent": 0}, "nominal_atomic_percent": {"Hf": 11.11, "O": 55.56, "Zn": 33.33}, "method": "The learned potential PET-MAD-S 1.6 cooled 6 melts of about 99 atoms (starting temperature 3400 to 4300 K) at 75 to 95 K/ps, with its pressure corrected to DFT's, to 45% of their starting temperature, and then to 300 K in a few ps. r²SCAN+rVV10 then relaxed each glass's atoms and volume at 0 K. Springs kept the hot anions from pairing. So fast a quench leaves more disorder than a real glass has, and the composition may really crystallise or unmix. VASP then calculated the cells in r²SCAN+rVV10 at one k-point, without spin. A cell counts as relaxed if no force is over 0.15 eV/Å. A learned potential proposes how the ions follow a strain or a field, and directions in which it slides are pinned. That can leave one cell's modulus a fifth too high. The moduli are Voigt's averages, an upper bound. Neighbours are counted within 1.32 times the cation's usual distance to its three nearest anions, and their means are over the cations. The mean bond length averages each kind of bond's median. The formation energy is from the elements' crystals and molecules, whose runs had their own cutoff and k-meshes, with no correction. The electrons' responses are plain r²SCAN's. ε∞ is from our DFT code, by perturbation theory on a 3×3×3 mesh, with the cells as VASP had relaxed them. The ions' part of κ is VASP's, with Born charges from a finite field at one k-point. The spectrum is VASP's, of independent electrons on a 3×3×3 mesh, with the empty bands raised by HSE06's shift. Tauc's line is fitted where α is 30,000 to 200,000 per cm, and no gap is given where it ends well below the cells' lowest transitions. The index is at 633 nm, from our DFT code's ε∞, with that spectrum's dispersion.", "check_against_measurements": {"summary": "Against measurements on dense films and bulk glasses of oxides and oxynitrides, this method's mean error, and its root-mean-square error in a change, were: density 1% low and 5% (45 cases); Young's modulus 18% low and 21% (29 cases); index 1% high and 3% (34 cases); dielectric constant κ 3% low and 37% (76 cases); Tauc gap 13% low and 23% (31 cases, and 1 with no value). Over amorphous materials of all sorts, they were 1% high and 2% for 50 bond lengths, and 1% high and 13% for 53 coordination numbers. No formation energy or thermal conductivity was compared. Those cases had ε∞ from VASP's finite field at one k-point, so the index and κ with our DFT code's ε∞ haven't been compared with measurements.", "properties": {"density": {"bar": "met", "least_change_taken_as_resolved": "12%"}, "Young's modulus": {"bar": "missed, with an error in a change of 21% (23% among films), against a bar of 11% and 64% for predicting no change", "least_change_taken_as_resolved": "26%"}, "refractive index": {"bar": "missed, with an error in a change of 4.1% among films, against a bar of 3.5% and 19% for predicting no change", "least_change_taken_as_resolved": "7%"}, "dielectric constant κ": {"bar": "missed, with an error in a change of 37% (45% among films), against a bar of 15% and 90% for predicting no change", "least_change_taken_as_resolved": "57%"}, "mean bond length": {"bar": "missed, with an error in a change of 2.7% among films, against a bar of 2% and 22% for predicting no change", "least_change_taken_as_resolved": "4%"}, "mean coordination number": {"bar": "missed, with an error in a change of 13% (15% among films), against a bar of 10% and 69% for predicting no change", "least_change_taken_as_resolved": "17%"}}}, "density_g_per_cm3": {"mean": 6.882, "standard_error": 0.034, "cells": 6}, "youngs_modulus_gpa": {"mean": 105.441, "standard_error": 1.814, "cells": 6}, "refractive_index": {"mean": 2.062, "standard_error": 0.005, "cells": 4}, "static_dielectric_constant": {"mean": 15.494, "standard_error": 0.329, "cells": 4}, "mean_coordination": {"mean": 4.697, "standard_error": 0.033, "cells": 6}, "mean_bond_length_angstrom": {"mean": 2.024, "standard_error": 0.002, "cells": 6}, "formation_energy_ev_per_atom": {"mean": -2.251, "standard_error": 0.003, "cells": 6}, "reuss_lower_bound_on_youngs_modulus_gpa": 89.788, "neighbours": {"Hf": {"O": {"number": 6.015, "median_distance_angstrom": 2.093}}, "O": {"Hf": {"number": 1.203, "median_distance_angstrom": 2.093}, "Zn": {"number": 2.555, "median_distance_angstrom": 1.991}}, "Zn": {"O": {"number": 4.258, "median_distance_angstrom": 1.991}}}, "notes_on_the_results": {"remarks": ["HSE06's highest filled and lowest empty levels at Γ, which may be a defect's, lie 3.50, 3.38, 3.29, 3.42 eV apart in the cells. It puts the six levels on each side of the gap 1.27 eV further apart, on average, than r²SCAN does.", "No Tauc gap is given, since the fitted line ends below the cells' lowest transitions.", "The cells' own indices are 2.051, 2.056, 2.071, 2.072, and those cells' mean density is 6.856 g/cm³."]}, "run_times": ["melt and quench on the learned potential PET-MAD-S 1.6, 3 runs (99 atoms): 2,186 to 2,380 s each on 16 vCPUs (AMD EPYC, Intel Xeon).", "r²SCAN response to a field in our DFT code, 4 runs (99 atoms): 30 to 34 s each on one H100."]}